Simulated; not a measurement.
{"formula": "Hf2FeNi", "space_group": "P4/mmm", "property": "magnetocrystalline anisotropy and orbital moments", "method": {"name": "r²SCAN with spin–orbit coupling, in the projected form, by second variation, summed by tetrahedra", "program": "dft", "known_error": "On 20 ferromagnetic metals in our tests, given their measured structures and orders, it had the measured easy direction for 16 and the anisotropy constant within a factor of two for 10, but another order can reverse its sign. r²SCAN has no unique form for spins that can tilt. On 60 random magnets with small cells, in the DFT code but with smearing, older PAW data and coarser k-meshes, the spin–orbit part in its multicollinear form, which we trust less, differed from the projected form's by a median of 21%, and had the other sign for 6. In the projected form, second variation came within 10% of self-consistent runs for 56 of the 58 of those that had both."}, "notes": ["With so heavy an element, second variation can be a third off a self-consistent result.", "The anisotropy is for 0 K, and includes the dipolar energy. We haven't tested the orbital moments against measurements.", "The remaining notes are on the crystal's structure and ground state.", "r²SCAN puts the magnetic metals Cr, Fe and Co too low in energy beside many of their compounds, so one that has been made can seem unstable, most of all where that element is among its competing phases.", "r²SCAN can give a metal moments that are too large, or that the real one lacks, and can choose the wrong order."], "caution": "Some of these results are doubtful; see the notes after them.", "structure": {"cell": {"a": 3.178, "c": 6.249}, "sites": [["Hf", "2g", 0, 0, 0.2463], ["Fe", "1c", 0.5, 0.5, 0], ["Ni", "1d", 0.5, 0.5, 0.5]], "relaxed_in": "r²SCAN", "starting_structure": "a calculated one from the Alexandria database"}, "values": {"anisotropy_constant_MJ_per_m3": -0.059, "anisotropy_energy_meV_per_magnetic_atom": -0.023, "easy_plane_at_right_angles_to": "c", "direction_is_clear_of_the_k_point_error": false, "spin_magnetisation_T": 0.2, "orbital_moments_μB": {"spins along c": {"Hf": -0.026, "Fe": 0.021, "Ni": 0.017}, "spins along a": {"Hf": -0.017, "Fe": 0.024, "Ni": 0.029}}}, "ground_state": {"method": "r²SCAN", "program": "dft", "energy_above_hull_meV_per_atom": 67, "magnetic_order": "ferromagnetic"}, "notes_on_the_results": {"notes": ["Spin–orbit coupling is added to the collinear state by second variation. In r²SCAN the spin moments within atomic spheres are Hf −0.18, Fe 1.54, Ni 0.27 μB.", "The spins come out lying in the plane at right angles to c. Along c they cost 0.023 meV per magnetic atom more, so K = −0.059 MJ/m³, to within about 0.128 from the k-points and how they are summed. Within the plane, a is easier than [110] by 0.052 meV per magnetic atom. K is too near its error, so which direction is easier isn't settled.", "In meV per magnetic atom, the energy along a less that along c is made of −0.052 from spin–orbit coupling in second variation with smearing, +0.034 from removing the smearing and −0.005 from the dipolar fields between the atoms (without a sample's shape). Half the change in each element's spin–orbit energy is Hf −0.120, Fe −0.031, Ni −0.068. That splits what two elements cause together equally between them, and would add up to the first part if second order were exact. Here the shares add up to −0.219, which is far from it, so they are at best a rough guide to which element causes the anisotropy.", "Orbital moments are means over a site's atoms, projected on orthogonalised (Löwdin) atomic orbitals, in second variation, and positive where parallel to the atom's spin.", "The anisotropy field 2|K|/M would be 0.76 T, but no field, magnetic hardness or energy product is given as a value, since K's sign isn't settled.", "The dipolar part is summed over the spin density of the run without spin–orbit coupling. It leaves out each atom's field on itself, taking an atom to be all the points that lie nearest to it.", "In its projected form, r²SCAN sees the spin density only along the direction that is being tested, so a tilt of the spins away from that direction has no exchange field.", "By the DFT code's own check, second variation's spin–orbit part may be off even in sign, through terms of higher order in the coupling or too coarse a k-mesh.", "The finest k-mesh has 15,552 points. The directions' energies are summed on it by tetrahedra, which have no smearing but converge more slowly with the k-mesh. The density, the spin and orbital moments and the elements' shares have a Gaussian smearing of 0.1 eV. The PAW data and the cutoff, of 561 eV, are the defaults of the DFT code."]}, "run_times": {"this_property": ["r²SCAN single point (4 atoms, 576 k-points, spin-polarised): 17 s on 4 vCPUs (Intel Xeon).", "NumPy and SciPy, dipolar sum over the spin density: 1 s on 4 vCPUs (Intel Xeon).", "r²SCAN single point with force-theorem magnetic anisotropy, continued from the converged state, 2 runs (4 atoms, 576 k-points, spin-polarised): 1.8 min (4,608-point k-mesh for the non-self-consistent bands) and 2.8 min (15,552-point k-mesh for the non-self-consistent bands) on 4 vCPUs (Intel Xeon).", "Together these used 20 vCPU-minutes."]}}